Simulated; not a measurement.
{"formula": "NaTlBeCl4", "space_group": "P2_1/m", "property": "spin–orbit splittings at the band edges", "method": {"name": "r²SCAN with spin–orbit coupling", "program": "dft", "known_error": "In our tests on 11 semiconductors with no atom heavier than tellurium, r²SCAN's split-off energies were typically 5% under the measured ones (in Carrier and Wei, arXiv:cond-mat/0403409), while its gaps are usually too narrow, and its spin splittings have had only one test against measurement (Sakano et al., arXiv:1205.3005)."}, "notes": ["The bands, and so the gap, were made self-consistent with spin–orbit coupling, with no atom moved.", "The crystal has an inversion, which with time reversal keeps every level twofold, so no band's spins are split.", "Coordinates of k are in the reciprocal axes of the conventional cell.", "The remaining notes are on the crystal's structure and ground state.", "Without spin–orbit coupling, the gap in r²SCAN+rVV10 of a halide of Tl or Pb is typically about 10% too narrow.", "With spin–orbit coupling a gap in r²SCAN+rVV10 is usually too narrow, so it needn't be nearer the real one than the gap without."], "structure": {"cell": {"a": 6.234, "b": 6.651, "c": 8.513, "beta": 109.52}, "sites": [["Na", "2e", 0.2226, 0.25, 0.0484], ["Tl", "2e", 0.2766, 0.25, 0.5754], ["Be", "2e", 0.7968, 0.25, 0.187], ["Cl", "2e", 0.5958, 0.25, 0.9466], ["Cl", "2e", 0.6131, 0.25, 0.3438], ["Cl", "4f", -0.0047, 0.5062, 0.7693]], "relaxed_in": "r²SCAN+rVV10", "starting_structure": "a calculated one from the Alexandria database"}, "values": {"r²SCAN_gap_without_the_coupling_eV": 4.83, "r²SCAN_gap_with_the_coupling_eV": 4.48, "valence_top_at": "near k = (0, 0.33, 0.5)", "conduction_bottom_at": "Γ", "valence_spin_splitting_meV": 0, "valence_spin_splitting_coefficient_α_eV_Å": 0, "conduction_spin_splitting_meV": 0, "conduction_spin_splitting_coefficient_α_eV_Å": 0}, "ground_state": {"method": "r²SCAN+rVV10", "program": "dft", "energy_above_hull_meV_per_atom": 7, "magnetic_order": "none"}, "notes_on_the_results": {"notes": ["Without the coupling, neither edge is a threefold level that lies clear of the other bands, so no split-off energy is given."]}, "run_times": {"this_property": ["r²SCAN single point, 2 runs (14 atoms): 9 s (30 k-points) and 26 s (120 k-points) on 4 vCPUs (Intel Xeon).", "r²SCAN single point with band energies (14 atoms, 30 k-points, bands at 76 k-points): 5 s on 16 vCPUs (AMD EPYC).", "r²SCAN single point with band energies, 2 runs (14 atoms, 30 k-points): 9 s (bands at 9 k-points) and 30 s (bands at 38 k-points) on 4 vCPUs (Intel Xeon).", "r²SCAN+SOC single point with band energies (14 atoms, 30 k-points, with a search for the band edges over many further k-points): 20 s on 16 vCPUs (Intel Xeon).", "Together these used 12 vCPU-minutes."]}}